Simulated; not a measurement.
{"formula": "TaN", "space_group": "Fm-3m", "property": "dilute substitutional solute", "of": {"solute": "F", "on_the_site_of": "N"}, "method": {"name": "r²SCAN supercell, relaxed in a fixed cell and corrected for its strain", "program": "dft", "known_error": "In pure non-magnetic metals, plain r²SCAN missed 22 measured heats of solution by 0.13 eV on average and up to 0.5, 32 changes of volume by 0.6 Å³ and up to 3.8, with transition metals' the worst, and 18 bindings with a vacancy by 0.07 eV and up to 0.2, and all three heats at saturation were 0.3 to 0.7 eV too high; no compound was checked."}, "notes": ["One atom of F took the place of one of N in a supercell of 54 atoms that repeats every 9.3 Å, and the atoms were relaxed in the fixed cell.", "No site between the atoms was calculated. Each relaxation kept its starting symmetry, so a lower form with less would have been missed. Zero-point motion and the entropy of vibrations are left out.", "The values leave out spin–orbit coupling."], "caution": "Some of these results are doubtful; see the notes after them.", "values": {"replaces": "N", "heat_of_solution_from_its_element_eV": -2.17, "chemical_potential_of_the_replaced_atom_for_that_heat_from_its_element_eV": -1.9, "heat_of_solution_at_saturation_eV": 1.87, "change_of_volume_Å3_per_solute_atom": 7.6, "strongest_binding_with_a_neighbouring_vacancy_that_is_not_rare_at_that_chemical_potential_eV": null}, "structure": {"cell": {"a": 4.396}, "sites": [["Ta", "4a", 0, 0, 0], ["N", "4b", 0.5, 0.5, 0.5]], "relaxed_in": "r²SCAN", "starting_structure": "a calculated one from the Materials Project"}, "ground_state": {"method": "r²SCAN", "program": "dft", "energy_above_hull_meV_per_atom": 397, "magnetic_order": "none"}, "notes_on_the_results": {"notes": ["With a vacancy of N at 3.11 Å, a check fails. The crystal itself has a lower form, into which the defect lets it relax. With the atom put back, the supercell of 54 atoms relaxes to 45 meV per atom under the crystal, or 2.43 eV in all. There Ta has moved furthest, by 0.28 Å, and to within 0.1 Å the space group is Imm2. The electrons or holes that it frees crowd the bands of so small a supercell, which can make its energy far too high. So any figure below for the binding energy is only as calculated, and doesn't count as a value.", "Its heat of solution on N is −2.17 eV, counted from F₂ molecules, so dissolving it gives off heat. That is for the growth of the host that favours the solute most, with a chemical potential, counted from the element at 0 K, of −1.90 eV for N, in equilibrium with solid Ta₂N from the Materials Project. At saturation the heat on N is 1.87 eV, with chemical potentials, counted from the elements at 0 K, of −4.04 eV for F and −1.90 eV for N, in equilibrium with solid Ta₂N from the Materials Project and solid TaF₅ from the Materials Project. The higher that is, the less dissolves there. The other elements' sites weren't calculated, and may be cheaper. The host lies 289 meV per atom above its competing phases, which set the chemical potentials. Its own atoms' are on average that much higher, and one element's may be several times that, which would shift the heats.", "Relaxing moves the nearest atoms: 6 Ta by 0.31 Å outwards on average. By the cell's stress and the host's bulk modulus, each atom of F would swell the crystal by 7.6 Å³, or 71% of a mean atom's volume. For the fixed cell's strain, 0.07 eV has been taken off its energy there. For so large a misfit, larger cells changed the heats by up to 0.2 eV in our tests. No moment was put on the solute.", "Its binding energy with a vacancy of N at 3.11 Å is −2.68 eV, so they repel. There the F, which is on N, moves 0.21 Å towards the empty site. With other neighbours it is −0.32 eV for Ta at 2.20 Å. Each is counted from the solute and the vacancy in cells of their own, with every cell corrected for its strain. With the vacancy of Ta at 2.20 Å, the F has gone 38% of the way to that site, and the pair might part more easily by leaving it there. A lone vacancy takes −2.79 eV on N and −2.47 eV on Ta, in the growth for which the heat of solution is given. A kind that takes over 0.3 eV more than the cheapest is rare, and its binding doesn't count.", "With a vacancy of Ta at 2.20 Å, a check fails. The crystal itself has a lower form, into which the defect lets it relax. With the atom put back, the supercell of 54 atoms relaxes to 41 meV per atom under the crystal, or 2.20 eV in all. There N has moved furthest, by 0.30 Å, and to within 0.1 Å the space group is I4mm. The electrons or holes that it frees crowd the bands of so small a supercell, which can make its energy far too high. That bears on no value, but does on any figure above for that site or pair.", "The remaining notes are on the crystal's structure and ground state.", "The crystal lies 397 meV per atom above another structure of this formula, a measured one (COD 2106407) in space group P-62m."]}, "run_times": {"this_property": ["Choice of a supercell: 3 s on 16 vCPUs (Intel Xeon).", "r²SCAN single point, 5 runs: from 3 s (2 atoms, 21×21×21 k-mesh) to 43 s (54 atoms, 7×7×7 k-mesh) on 4 vCPUs, summing to 75 s.", "r²SCAN single point, 2 runs (54 atoms, 7×7×7 k-mesh): 3 s each on one H100 GPU.", "r²SCAN single point, 10 runs: from 12 s (53 atoms, 3×3×3 k-mesh, spin-polarised) to 2.0 min (54 atoms, 7×7×7 k-mesh) on 16 vCPUs (AMD EPYC), summing to 8.6 min.", "r²SCAN relaxation in a fixed cell, 2 runs (54 atoms, 3×3×3 k-mesh): 26 s (10 steps) and 54 s (7 steps) on 4 vCPUs (Intel Xeon).", "r²SCAN relaxation in a fixed cell, 8 runs (3×3×3 k-mesh): from 11 s (54 atoms, 5 steps) to 56 s (53 atoms, 11 steps) on 16 vCPUs, summing to 3.7 min.", "Together these used 3.5 vCPU-hours and 6 s of an H100.", "Its runs, timed or not, include those on the perfect crystal, but not any shared ones behind its elements' energies and its competing phases."]}}